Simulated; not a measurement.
{"title": "A matched pair for the selective deposition of HfO₂: HfCl₄, with SiMe₃(NMe₂) as the inhibitor, on NH-covered TaN and on SiO₂", "precursor": "HfCl₄ [hafnium tetrachloride]", "inhibitor": "SiMe₃(NMe₂) [(dimethylamino)trimethylsilane]", "co-reactant": "H₂O [water]", "series": ["Selective deposition: HfCl₄ [hafnium tetrachloride], after SiMe₃(NMe₂) [(dimethylamino)trimethylsilane], on two surfaces. The first is each member in turn, and the second is amorphous SiO₂ with 4.1 OH per nm²"], "method": "Plane-wave PAW DFT, on periodic slabs. Learned potentials quenched any glass and proposed the poses and paths, and r²SCAN+rVV10 refined the lowest, so it gives the structures, bond lengths and charges. The other functionals' energies are single points on those structures, with hybrids only where the slab has a gap. A lower pose or path may exist, and only a few sorts of first reaction were searched. On a layer those were up to three sorts at what is left of the surface, and one attack on the inhibitor.", "known_errors": "Such calculations failed our test of whether they predict a measured selectivity. A kinetic rule, which we fixed beforehand, turned their energies into a call of growth on one surface, on the other, or with no selectivity. It was right for 22 of 50 published cases (44%), where always saying “no selectivity” is right for 25. Of the 25 selective cases it got 6 and had 3 backwards, and it called 9 of the other 25 selective. Where all the functionals agreed it was right for 19 of 38. On 24 further cases it got 11, as does that same guess. This tests the slabs, the energies and that rule together, and says nothing of any one energy's accuracy. The simpler comparisons of rates that are given here weren't tested themselves, and neither they nor the methods' agreement should be read as a forecast of whether or where a film grows. Each surface is one small, ideal patch, which is taken to stay as it is. A rate is that of the most reactive site that was found, however scarce, so a face with few such sites can seem as reactive as one with many. Steps, grain boundaries, dirt, later reactions, the precursor's decomposition in the gas and the growth of nuclei are left out, so a ratio of first steps' rates isn't a film's selectivity. This method's transition states missed our check against measurements: r²SCAN+rVV10 put 18 of 19, mostly of small molecules on silicon and metals, lower against the gas than experiments do, and was off by 0.38 eV on average (76% of their mean size, or 3.7 decades in a rate at 250 °C), and rev-vdW-DF2 by 0.30 eV (59%). A second check judged r²SCAN+rVV10's mean errors by pass marks that we fixed beforehand. Its measurements are mostly of small molecules, and its desorptions mostly of weakly bound ones, near 200 K. The 55 free-energy barriers to desorption from metals were 22% off, mostly too high, which passes, but is no better than guessing one value for all (rev-vdW-DF2 was 30% off, mostly too low, and misses). Without Au and Ag r²SCAN+rVV10's error is 32%, which would miss. The 31 on bare oxides and graphite were 18% off, which passes (rev-vdW-DF2 was 29% off, and misses). The 20 prefactors of desorption were 1.5 decades off, mostly too high, which only just passes, but is no better than guessing one value for all. The 16 free-energy barriers to a first reaction on metals were 26% off, mostly too low, which misses (rev-vdW-DF2 was 26% off, mostly too low, and misses). The 14 free-energy barriers to a layer's decomposition on metals were 51% off, mostly too high, which misses, and is no better than guessing one value for all (rev-vdW-DF2 was 50% off, and misses). The worst was four times too high, in a perfect layer that left its fragments no free site, and 3 more layers gave no value. The 10 chances that a precursor reacts at a collision were 4.2 decades off, too high in 8, which misses, and is no better than guessing one value for all (rev-vdW-DF2 was 4.0 decades off, too high in 8, and misses). About half of those references are our estimates from the dose that saturates a face, whereas the calculation is for its best site. The 12 chances that H₂ or CH₄ reacts at a collision with a metal were 1.6 decades off, too high in 12, which passes (rev-vdW-DF2 was 1.0 decades off, too high in 10, and passes). The 43 full layers' densities were 27% off, which misses. On metals the outcome was right for 42 of 43 molecules that react on heating, and 18 of 27 that leave whole, which misses. Another 5 of its slowest cases hadn't ended. No rate was checked for a precursor of Mo, Ru or Hf, on a native oxide, or for any precursor on a layer. The SiO₂ slab isn't in its lowest form. The values here count from the slab as it was prepared, unless they say otherwise.", "definitions": "Energies are electronic ones, in eV, with no zero-point term. A binding energy, a top and a reaction energy count from the surface and the molecule apart, and are negative where they lie lower. A reaction's top is its highest saddle, or what stands in for one, and its products may lie higher still. Its barrier is that top above the whole molecule's bound state, as it's given. No barrier was searched between that state and the gas or a path's start, so the desorption barrier is taken as the binding's size. A reaction's values are those of the site where its path was followed, and its product may lie lower at another. A table of the fastest reaction's rates takes each method's own fastest at each temperature. But on a layer each reaction's way in from the gas was followed too, and gives the top where it's the harder step. A layer's loss counts from the intact layer, with any co-reactant apart. It's that of one of the better-held molecules, so a weaker one may go sooner, and the last ones later. A method that has no value for it is given r²SCAN+rVV10's in the fates. Those and the uptakes are a freshly dosed layer's, before any co-reactant. A star marks what is bound to the surface, and ·H a molecule or ligand that has taken up a hydrogen.", "rates": {"about": "Rates are by transition-state theory, from each named method's energies on r²SCAN+rVV10's structures, with a value for each temperature. The spread is the range of the methods' logarithms. rev-vdW-DF2 and optB88-vdW are close kin, so their agreement shows little. Gases are ideal, with their translation, rigid rotation, symmetry number and spin. Calculated vibrations are r²SCAN+rVV10's harmonic ones, of the whole molecule and of the surface's light atoms that it engages. A small imaginary one counts as real, and any under 50 cm⁻¹ is raised to that. Vibrations from the clean face are r²SCAN+rVV10's harmonic ones for the same sort of state without the inhibitor, so they leave out any entropy that crowding takes. Estimated vibrations come from a rule of ours, which turns a gas's rigid motions into soft vibrations and is fitted to calculated ones, so their prefactors are only typical ones. On 919 calculated states, most of them outside that fit, it misses the free energy's thermal part by 12% on average (about 13-fold in a rate at 280 °C), and by far more with bulky ligands, so it's shifted to match a like calculated state where there is one. Every site is taken to cover 0.2 nm², to match the calculated one, to ignore its neighbours and to trap each molecule that strikes it while it's empty. Desorption follows from that by detailed balance. “At once” marks a constant over kT/h, about 10¹³ s⁻¹, where this theory fails and no spread is given. A reaction's rate is how fast an unreacted site is converted for good, if that were its only reaction. A product can fall back until its by-product leaves, or until a further step uses it up, which is assumed to take a second. Only the time that a site spends unreacted is counted, so a rate can exceed that step's. A layer's group that leaves as a molecule counts as lost only once it's in the gas. The rate includes the wait for a molecule, so it can't exceed the collisions, and methods that all reach that limit may still differ on the barrier. Tunnelling, other conformers and a weakly bound molecule's free gliding are left out, so the spread isn't the whole error. These are single steps on an ideal face, and not rates of growth.", "celsius": [150, 250, 350], "pressures_Pa": {"precursor": 10, "inhibitor": 100, "co-reactant": 100}}, "surfaces": {"NH-covered TaN": {"is": "θ-TaN(0001), with a full layer of NH in the places of the next N", "note": "θ-TaN has the structure of WC, and isn't the usual hexagonal phase, ε. Barrier films are mostly cubic or amorphous. The full, ordered layer is an idealised ending.", "work_function_eV": {"r²SCAN+rVV10": 2.92}}, "SiO₂": {"is": "amorphous SiO₂ with 4.1 OH per nm²", "note": "This is one patch of 1.5 nm² of one glass, whose sites differ from each other and from other patches'. It has strained small rings, and hollows about 5 Å deep.", "slab's_band_edges_from_the_vacuum_eV": {"r²SCAN+rVV10": {"highest_filled": -8.15, "lowest_empty": -1.93}, "HSE06-D3(BJ)": {"highest_filled": -9.09, "lowest_empty": -1.75}}}}, "precursor_on_the_clean_surfaces": {"NH-covered TaN": {"cell": "0.89 nm², 108 atoms before the gas, 3×3 k-points and 510 eV", "doubts": ["Some of these results are doubtful; see the notes after them."], "whole_molecule": {"held_by": "2 bonds between its Hf and the face's N and 7 hydrogen bonds between its Cl and the face's H", "shortest_distances_Å": {"its Hf to the face's N": 2.28, "its Cl to the face's H": 2.3}, "its_most_stretched_bond": "Hf–Cl, by 7%", "bader_charge_of_the_bound_molecule_e": -0.19, "binding_energy_eV": {"r²SCAN+rVV10": -1.53, "rev-vdW-DF2": -1.15, "optB88-vdW": -1.26, "spread": "0.38 eV (25%)"}, "vibrations": "calculated", "desorption": {"log10_prefactor_per_second_at_250_C": 17.6, "log10_rate_constant_per_second": {"r²SCAN+rVV10": [0.4, 3.7, 5.9], "rev-vdW-DF2": [4.9, 7.4, 9.0], "optB88-vdW": [3.6, 6.3, 8.1], "spread": [4.5, 3.7, 3.1]}}}, "fastest_reaction_by_r²SCAN+rVV10_at_250_C": {"equation": "N–H* + HfCl₄ → N–HfCl₃* + HCl", "sort": "exchange of its Cl with the face's N–H", "lengths_at_its_top_Å": {"N–H, parting": 1.43, "H–Cl, forming": 1.49, "Hf–N, forming": 2.19}, "barrier_eV": {"r²SCAN+rVV10": 0.44, "rev-vdW-DF2": 0.42, "optB88-vdW": 0.47, "spread": "0.05 eV (11%)"}, "top_eV": {"r²SCAN+rVV10": -1.09, "rev-vdW-DF2": -0.73, "optB88-vdW": -0.8, "spread": "0.36 eV (33%)"}, "reaction_energy_with_the_by_product_in_the_gas_eV": {"r²SCAN+rVV10": -1.14, "rev-vdW-DF2": -0.83, "optB88-vdW": -0.89, "spread": "0.31 eV (27%)"}, "desorption_barrier_of_the_by_product_eV": {"r²SCAN+rVV10": 0.46, "rev-vdW-DF2": 0.41, "optB88-vdW": 0.46, "spread": "0.05 eV (11%)"}, "vibrations": "calculated", "log10_prefactor_per_second_at_250_C": 13.0}, "log10_rate_of_the_fastest_reaction_per_site_per_second": {"r²SCAN+rVV10": [4.2, 4.1, 4.1], "rev-vdW-DF2": [4.2, 4.1, 4.1], "optB88-vdW": [4.2, 4.1, 4.1], "spread": [0.0, 0.0, 0.0]}, "notes_on_the_results": {"doubts": ["The single point of the bound molecule, whose energy is the one used, lies 0.06 eV below the run that made its structure, so the two are probably in different electronic states."]}}, "SiO₂": {"cell": "1.45 nm², 101 atoms before the gas, 1×1 k-points and 540 eV", "whole_molecule": {"held_by": "2 bonds between its Hf and the face's O and 2 hydrogen bonds between its Cl and the face's H", "shortest_distances_Å": {"its Hf to the face's O": 2.32, "its Cl to the face's H": 2.36}, "its_most_stretched_bond": "Hf–Cl, by 6%", "bader_charge_of_the_bound_molecule_e": -0.04, "binding_energy_eV": {"r²SCAN+rVV10": -1.32, "rev-vdW-DF2": -1.03, "optB88-vdW": -1.28, "HSE06-D3(BJ)": -1.36, "ωB97M-V": -1.44, "spread": "0.41 eV (31%)"}, "vibrations": "calculated", "desorption": {"log10_prefactor_per_second_at_250_C": 17.4, "log10_rate_constant_per_second": {"r²SCAN+rVV10": [3.0, 5.7, 7.6], "rev-vdW-DF2": [6.4, 8.5, 9.9], "optB88-vdW": [3.5, 6.2, 8.0], "HSE06-D3(BJ)": [2.5, 5.4, 7.3], "ωB97M-V": [1.6, 4.6, 6.7], "spread": [4.8, 3.9, 3.2]}}}, "fastest_reaction_by_r²SCAN+rVV10_at_250_C": {"equation": "O–H* + HfCl₄ → O–HfCl₃* + HCl", "sort": "exchange of its Cl with the face's O–H", "lengths_at_its_top_Å": {"O–H, parting": 1.39, "H–Cl, forming": 1.43, "Hf–O, forming": 2.1}, "barrier_eV": {"r²SCAN+rVV10": 0.59, "rev-vdW-DF2": 0.57, "optB88-vdW": 0.59, "HSE06-D3(BJ)": 0.63, "ωB97M-V": 0.72, "spread": "0.15 eV (25%)"}, "top_eV": {"r²SCAN+rVV10": -0.73, "rev-vdW-DF2": -0.47, "optB88-vdW": -0.69, "HSE06-D3(BJ)": -0.73, "ωB97M-V": -0.72, "spread": "0.26 eV (36%)"}, "reaction_energy_with_the_by_product_in_the_gas_eV": {"r²SCAN+rVV10": -0.56, "rev-vdW-DF2": -0.43, "optB88-vdW": -0.59, "HSE06-D3(BJ)": -0.66, "ωB97M-V": -0.67, "spread": "0.24 eV (43%)"}, "desorption_barrier_of_the_by_product_eV": {"r²SCAN+rVV10": 0.5, "rev-vdW-DF2": 0.4, "optB88-vdW": 0.49, "HSE06-D3(BJ)": 0.43, "ωB97M-V": 0.49, "spread": "0.10 eV (20%)"}, "vibrations": "calculated", "log10_prefactor_per_second_at_250_C": 12.5}, "log10_rate_of_the_fastest_reaction_per_site_per_second": {"r²SCAN+rVV10": [4.2, 4.1, 4.0], "rev-vdW-DF2": [4.1, 3.7, 3.1], "optB88-vdW": [4.2, 4.1, 4.0], "HSE06-D3(BJ)": [4.2, 4.1, 4.0], "ωB97M-V": [4.1, 4.1, 4.0], "spread": [0.1, 0.4, 0.9]}}}, "inhibitor_on_the_clean_surfaces": {"NH-covered TaN": {"cell": "0.89 nm², 108 atoms before the gas, 3×3 k-points and 510 eV", "doubts": ["Some of these results are doubtful; see the notes after them."], "whole_molecule": {"held_by": "1 hydrogen bond between its N and the face's H", "shortest_distances_Å": {"its N to the face's H": 2.22}, "bader_charge_of_the_bound_molecule_e": 0.01, "binding_energy_eV": {"r²SCAN+rVV10": -0.67, "rev-vdW-DF2": -0.58, "optB88-vdW": -0.77, "spread": "0.19 eV (28%)"}, "vibrations": "calculated", "desorption": {"log10_prefactor_per_second_at_250_C": 17.4, "log10_rate_constant_per_second": {"r²SCAN+rVV10": [10.6, 12.8], "rev-vdW-DF2": [11.8, 12.9, "at once"], "optB88-vdW": [11.0]}}}, "fastest_reaction_by_r²SCAN+rVV10_at_250_C": {"equation": "N–H* + SiMe₃(NMe₂) → N–SiMe₃* + HNMe₂", "sort": "exchange of its NMe₂ with the face's N–H", "lengths_at_its_top_Å": {"N–H, parting": 2.73, "H–N, forming": 1.02, "Si–N, forming": 1.94}, "barrier_eV": {"r²SCAN+rVV10": 2.78, "rev-vdW-DF2": 2.84, "optB88-vdW": 2.88, "spread": "0.10 eV (4%)"}, "top_eV": {"r²SCAN+rVV10": 2.1, "rev-vdW-DF2": 2.26, "optB88-vdW": 2.11, "spread": "0.16 eV (8%)"}, "reaction_energy_with_the_by_product_in_the_gas_eV": {"r²SCAN+rVV10": -0.33, "rev-vdW-DF2": -0.2, "optB88-vdW": -0.29, "spread": "0.13 eV (39%)"}, "desorption_barrier_of_the_by_product_eV": {"r²SCAN+rVV10": 0.46, "rev-vdW-DF2": 0.4, "optB88-vdW": 0.52, "spread": "0.12 eV (26%)"}, "vibrations": "calculated", "log10_prefactor_per_second_at_250_C": 9.6}, "log10_rate_of_the_fastest_reaction_per_site_per_second": {"r²SCAN+rVV10": [-29.7, -24.6, -21.0], "rev-vdW-DF2": [-31.6, -26.1, -22.3], "optB88-vdW": [-29.8, -24.6, -21.1], "spread": [1.9, 1.5, 1.3]}, "notes_on_the_results": {"doubts": ["The single point of the bound molecule has a force of 0.10 eV/Å, where the run that made its structure had 0.01. That run had no spin, and the single point has moments."]}}, "SiO₂": {"cell": "1.45 nm², 101 atoms before the gas, 1×1 k-points and 540 eV", "whole_molecule": {"held_by": "1 hydrogen bond between its N and the face's H", "shortest_distances_Å": {"its N to the face's H": 1.61}, "its_most_stretched_bond": "Si–N, by 3%", "bader_charge_of_the_bound_molecule_e": 0.12, "binding_energy_eV": {"r²SCAN+rVV10": -1.08, "rev-vdW-DF2": -1.06, "optB88-vdW": -1.3, "HSE06-D3(BJ)": -1.18, "ωB97M-V": -1.06, "spread": "0.24 eV (22%)"}, "vibrations": "calculated", "desorption": {"log10_prefactor_per_second_at_250_C": 18.4, "log10_rate_constant_per_second": {"r²SCAN+rVV10": [6.5, 8.8, 10.3], "rev-vdW-DF2": [9.0, 10.5], "optB88-vdW": [4.0, 6.7, 8.6], "HSE06-D3(BJ)": [5.4, 9.6], "ωB97M-V": [6.9, 9.1, 10.6]}}}, "fastest_reaction_by_r²SCAN+rVV10_at_250_C": {"equation": "O–H* + SiMe₃(NMe₂) → O–SiMe₃* + HNMe₂", "doubts": ["Some of these results are doubtful; see the notes after them."], "sort": "exchange of its NMe₂ with the face's O–H", "lengths_at_its_top_Å": {"O–H, parting": 2.16, "H–N, forming": 1.02, "Si–O, forming": 1.93}, "barrier_eV": {"r²SCAN+rVV10": 0.45, "rev-vdW-DF2": 0.48, "optB88-vdW": 0.43, "HSE06-D3(BJ)": 0.54, "ωB97M-V": 0.38, "spread": "0.16 eV (36%)"}, "top_eV": {"r²SCAN+rVV10": -0.64, "rev-vdW-DF2": -0.59, "optB88-vdW": -0.87, "HSE06-D3(BJ)": -0.64, "ωB97M-V": -0.68, "spread": "0.28 eV (44%)"}, "reaction_energy_with_the_by_product_in_the_gas_eV": {"r²SCAN+rVV10": -0.99, "rev-vdW-DF2": -0.92, "optB88-vdW": -1.02, "HSE06-D3(BJ)": -1.01, "ωB97M-V": -1.0, "spread": "0.10 eV (10%)"}, "desorption_barrier_of_the_by_product_eV": {"r²SCAN+rVV10": 0.51, "rev-vdW-DF2": 0.47, "optB88-vdW": 0.66, "HSE06-D3(BJ)": 0.54, "ωB97M-V": 0.54, "spread": "0.19 eV (37%)"}, "vibrations": "calculated", "log10_prefactor_per_second_at_250_C": 12.1, "notes_on_the_results": {"doubts": ["An approximate top stands in for its transition state, so its rate is rough.", "Its top is a saddle that a separate search of ours found, and wasn't converged again here."]}}, "log10_rate_of_the_fastest_reaction_per_site_per_second": {"r²SCAN+rVV10": [4.4, 3.3, 2.6], "rev-vdW-DF2": [3.8, 2.8, 2.2], "optB88-vdW": [5.2, 5.1, 4.4], "HSE06-D3(BJ)": [4.1, 3.3, 2.6], "ωB97M-V": [4.8, 3.7, 2.9], "spread": [1.4, 2.3, 2.2]}}}, "inhibitor_layers": {"NH-covered TaN": {"no_layer": "No layer was built, since by r²SCAN+rVV10 the whole molecule leaves within a second even at 100 °C, and no reaction that was found would leave a lasting product within an hour at 1 kPa and up to 400 °C."}, "SiO₂": {"form": "a layer of SiC₃H₉ from SiMe₃(NMe₂), held by Si–O bonds, in place of some of the face's H (SiMe₃(NMe₂) + H* → SiC₃H₉* + C₂H₇N)", "molecules_in_the_cell": 4, "molecules_per_nm2": 2.8, "height_Å": 3.1, "bonds_to_the_face": {"Si–O": {"for_each_molecule": 1.0, "mean_Å": 1.67}}, "share_of_the_face_hidden_from_above": 0.79, "widest_opening_from_above_Å": 3.2, "widest_opening_with_one_missing_Å": 5.1, "face's_protons_left_in_the_cell": {"O–H": 2}, "energy_of_adding_the_first_eV": {"r²SCAN+rVV10": -1.06, "rev-vdW-DF2": -0.97, "optB88-vdW": -1.11, "HSE06-D3(BJ)": -1.12, "ωB97M-V": -1.06, "spread": "0.15 eV (14%)"}, "loss_by_heat": {"equation": "C₃H₉OSi* + H* → C₃H₁₀OSi", "doubts": ["Some of these results are doubtful; see the notes after them."], "top_eV": {"r²SCAN+rVV10": 1.49, "rev-vdW-DF2": 1.39, "optB88-vdW": 1.46, "HSE06-D3(BJ)": 1.59, "ωB97M-V": 1.52, "spread": "0.20 eV (13%)"}, "reaction_energy_with_the_by_product_in_the_gas_eV": {"r²SCAN+rVV10": 2.16, "rev-vdW-DF2": 1.95, "optB88-vdW": 2.21, "HSE06-D3(BJ)": 2.31, "ωB97M-V": 2.17, "spread": "0.36 eV (17%)"}, "vibrations": "calculated and estimated", "log10_rate_per_molecule_per_second": {"r²SCAN+rVV10": [-5.6, -1.4, 1.1], "rev-vdW-DF2": [-3.7, -0.4, 1.9], "optB88-vdW": [-6.0, -1.5, 1.2], "HSE06-D3(BJ)": [-7.2, -2.5, 0.2], "ωB97M-V": [-5.7, -1.7, 0.8], "spread": [3.5, 2.1, 1.7]}, "notes_on_the_results": {"doubts": ["Its top has no imaginary vibration among the atoms that were moved, so it's very flat, or needs more of the face to move.", "A path with a saddle 0.28 eV lower was passed over, for its poorer product or its other stages.", "The step C₃H₉OSi* + H* → C₃H₁₀OSi uses up a cell's 2 remaining acidic H, so by itself it can take at most 2 of its 4 molecules, and only thins the layer.", "The layer is crowded, in that its weakest molecule gains 0.4 eV less than a lone one in r²SCAN+rVV10. Any one molecule's loss can relieve that, so a fast loss may only thin the layer."]}}, "loss_by_H₂O": {"equation": "C₃H₉Si* + H₂O → C₃H₁₀OSi + H*", "doubts": ["Some of these results are doubtful; see the notes after them."], "top_eV": {"rev-vdW-DF2": 1.15, "ωB97M-V": 1.22}, "reaction_energy_with_the_by_product_in_the_gas_eV": {"rev-vdW-DF2": 0.29, "optB88-vdW": 0.51, "HSE06-D3(BJ)": 0.46, "ωB97M-V": 0.45}, "vibrations": "calculated", "log10_rate_per_molecule_per_second": {"rev-vdW-DF2": [-12.5, -9.8], "HSE06-D3(BJ)": [-14.0, -11.0, -9.0], "ωB97M-V": [-13.4, -10.5, -8.6]}, "notes_on_the_results": {"doubts": ["The layer is crowded, in that its weakest molecule gains 0.4 eV less than a lone one in r²SCAN+rVV10. Any one molecule's loss can relieve that, so a fast loss may only thin the layer."]}}}}, "precursor_on_a_full_layer": {"SiO₂": {"note": "These take the layer as given, though r²SCAN+rVV10 doesn't show it to stay at 350 °C.", "cell": "1.45 nm², with 149 atoms in the slab and its layer, 1×1 k-points and a cutoff of 540 eV", "whole_molecule": {"held_by": "no bond or hydrogen bond, going by distances", "shortest_distances_Å": {"its Hf to an inhibitor's C": 2.93}, "height_of_its_Hf_above_the_undisturbed_layer's_highest_heavy_atom_Å": 0.3, "bader_charge_of_the_bound_molecule_e": -0.02, "binding_energy_eV": {"r²SCAN+rVV10": -0.53, "rev-vdW-DF2": -0.39, "optB88-vdW": -0.66, "HSE06-D3(BJ)": -0.67, "ωB97M-V": -0.62, "spread": "0.28 eV (53%)"}, "vibrations": "estimated", "desorption": {"log10_prefactor_per_second_at_250_C": 16.5, "log10_rate_constant_per_second": {"r²SCAN+rVV10": [11.5, 12.5, 13.1], "rev-vdW-DF2": ["at once", "at once", "at once"], "optB88-vdW": [10.0, 11.3, 12.1], "HSE06-D3(BJ)": [9.8, 11.1], "ωB97M-V": [10.4, 11.6, 12.4]}}}, "fastest_reaction_by_r²SCAN+rVV10_at_250_C": {"equation": "O–H* + HfCl₄ → O–HfCl₃* + HCl", "doubts": ["Some of these results are doubtful; see the notes after them."], "sort": "exchange of its Cl with the face's O–H", "lengths_at_its_top_Å": {"O–H, parting": 1.55, "H–Cl, forming": 1.36, "Hf–O, forming": 2.05}, "vibrations": "calculated and from the clean face and estimated", "log10_prefactor_per_second_at_250_C": 11.6, "notes_on_the_results": {"doubts": ["Its product is a lower form that another search met, perhaps at another place, and no path to that form was searched."]}}, "other_reactions": [{"equation": "O–[C₃H₉Si]* + HfCl₄ → O–HfCl₃* + [C₃H₉Si]Cl, where the inhibitor's group is in square brackets", "doubts": ["Some of these results are doubtful; see the notes after them."], "notes_on_the_results": {"doubts": ["Its saddle wasn't followed down to the reactants and the products.", "Its product is a lower form that another search met, perhaps at another place, and no path to that form was searched."]}}]}}, "precursor_on_a_layer_with_one_molecule_missing": {"SiO₂": {"note": "These take the layer as given, though r²SCAN+rVV10 doesn't show it to stay at 350 °C.", "cell": "1.45 nm², with 137 atoms in the slab and its layer, 1×1 k-points and a cutoff of 540 eV", "whole_molecule": {"held_by": "bonding of its Hf to the face's O", "shortest_distances_Å": {"its Hf to the face's O": 2.35}, "height_of_its_Hf_above_the_undisturbed_layer's_highest_heavy_atom_Å": -0.4, "bader_charge_of_the_bound_molecule_e": -0.06, "binding_energy_eV": {"r²SCAN+rVV10": -0.91, "rev-vdW-DF2": -0.67, "optB88-vdW": -0.95, "HSE06-D3(BJ)": -0.96, "ωB97M-V": -1.04, "spread": "0.37 eV (41%)"}, "vibrations": "estimated", "desorption": {"log10_prefactor_per_second_at_250_C": 17.4, "log10_rate_constant_per_second": {"r²SCAN+rVV10": [6.4, 8.5, 9.9], "rev-vdW-DF2": [9.2, 10.8, 11.9], "optB88-vdW": [5.9, 8.1, 9.6], "HSE06-D3(BJ)": [5.8, 8.0], "ωB97M-V": [4.8, 7.2, 8.8]}}}, "fastest_reaction_by_r²SCAN+rVV10_at_250_C": {"equation": "O–H* + HfCl₄ → O–HfCl₃* + HCl", "sort": "exchange of its Cl with the face's O–H", "lengths_at_its_top_Å": {"O–H, parting": 1.37, "H–Cl, forming": 1.45, "Hf–O, forming": 2.12}, "barrier_eV": {"r²SCAN+rVV10": 0.69, "rev-vdW-DF2": 0.6, "optB88-vdW": 0.62, "HSE06-D3(BJ)": 0.71, "ωB97M-V": 0.82, "spread": "0.22 eV (32%)"}, "top_eV": {"r²SCAN+rVV10": -0.22, "rev-vdW-DF2": -0.07, "optB88-vdW": -0.33, "HSE06-D3(BJ)": -0.25, "ωB97M-V": -0.23, "spread": "0.26 eV (118%)"}, "desorption_barrier_of_the_by_product_eV": {"r²SCAN+rVV10": 0.49, "rev-vdW-DF2": 0.39, "optB88-vdW": 0.46, "HSE06-D3(BJ)": 0.42, "ωB97M-V": 0.45, "spread": "0.10 eV (20%)"}, "vibrations": "calculated and from the clean face and estimated", "log10_prefactor_per_second_at_250_C": 13.1}, "log10_rate_of_the_fastest_reaction_per_site_per_second": {"r²SCAN+rVV10": [2.7, 2.1, 1.7], "rev-vdW-DF2": [1.0, 0.7, 0.6], "optB88-vdW": [3.8, 3.1, 2.6], "HSE06-D3(BJ)": [3.1, 2.5, 2.0], "ωB97M-V": [2.8, 2.2, 1.8], "spread": [2.8, 2.4, 2.0]}, "other_reactions": [{"equation": "O–[C₃H₉Si]* + HfCl₄ → O–HfCl₃* + [C₃H₉Si]Cl, where the inhibitor's group is in square brackets", "r²SCAN+rVV10": {"top_eV": 0.65}}]}}, "comparison": {"about": "These are calculated steps on ideal slabs, and no forecast of whether or where a film grows, even where the methods agree. A rule that we built on such steps called 22 of 50 published cases of selective deposition rightly (44%), where always saying “no selectivity” gets 25. What follows comes from the same states as the rates above. The precursor's uptake is how often an empty site gains it for at least a second. Where the bound molecule stays that long, every collision is assumed to count, less any that a calculated saddle before that state turns back. Otherwise it's the collisions times the chance of its likeliest reaction that leaves its central atom there. It has a range where a product can fall back or carry that atom off, or where the whole molecule, if it ignored its neighbours, would fill most sites but leaves within a second, as the further step that uses that state up takes a second or no time. Where r²SCAN+rVV10 has a by-product leave within that second, its calculated exit is the further step, and gives no range. By our own criterion the inhibitor stays where a lone molecule takes the layer's form within 100 s at 100 Pa, and then can't return to the gas within a second. A form that loses an H to a metal, or an acidic one to a bare metallic nitride's N or a metal's adsorbed O (whose hop to the metal is assumed), stays instead unless it's over 0.2 eV uphill in free energy, with that H adsorbed or gone as H₂ at 0.1 Pa, and always where we lack the H's energy. The layer is then taken to be complete, unless heat removes one of its molecules, or takes one over the top of a scission on a metal (other than a β hydrogen's), within a second, which may only thin it, and the precursor then has no rate. Nor has it where a form that wouldn't last crosses such a top, or loses one of two fragments other than H, sooner than it returns to the gas. Otherwise, where no form stays the surface is taken to be clean, though a few molecules may still break there, and where only another form does, whose layer wasn't calculated, the precursor has no rate. A layer is full by our own cut-off on what a further molecule gains, and a missing molecule's site is as it was before the inhibitor came. Further bonds, cross-links and reactions of a molecule's leftover ligands are left out, and only a few sorts of loss were searched. A form that has given off a by-product is assumed not to return, though on a hydroxylated oxide it might, by taking a neighbouring OH's proton.", "the_inhibitor's_fate": {"NH-covered TaN": {"r²SCAN+rVV10": ["reacts too slowly to stay", "reacts too slowly to stay", "reacts too slowly to stay"], "rev-vdW-DF2": ["reacts too slowly to stay", "reacts too slowly to stay", "reacts too slowly to stay"], "optB88-vdW": ["reacts too slowly to stay", "reacts too slowly to stay", "reacts too slowly to stay"]}, "SiO₂": {"r²SCAN+rVV10": ["stays", "stays", "is thinned by heat"], "rev-vdW-DF2": ["stays", "stays", "is thinned by heat"], "optB88-vdW": ["stays", "stays", "is thinned by heat"], "HSE06-D3(BJ)": ["stays", "stays", "is thinned by heat"], "ωB97M-V": ["stays", "stays", "is thinned by heat"]}}, "log10_of_the_precursor's_uptake_on_NH-covered TaN_over_that_on_SiO₂": {"without the inhibitor": {"r²SCAN+rVV10": [0.0, 0.0, 0.0], "rev-vdW-DF2": [0.1, 0.4, 1.0], "optB88-vdW": [0.0, 0.0, 0.1], "spread": [0.1, 0.4, 1.0]}}, "at_250_C": {"the inhibitor": "By r²SCAN+rVV10, on NH-covered TaN the inhibitor reacts too slowly to stay, and on SiO₂ it stays. On SiO₂ the inhibitor's own barrier is rough, as its top is no saddle. On SiO₂ heat removes a better-held molecule of the layer in very roughly 10^1 s (C₃H₉OSi* + H* → C₃H₁₀OSi, +2.2 eV), but that uses up the acidic H, and so only thins it. What that leaves can differ from the calculated gap. On SiO₂ one more molecule would still lower the free energy, by about 0.5 eV. On SiO₂ our full layer is denser than most measured trimethylsilyl layers on silica, so a real one may block far less.", "without the inhibitor": "By r²SCAN+rVV10, on NH-covered TaN the precursor is taken up by reacting (N–H* + HfCl₄ → N–HfCl₃* + HCl), at about 10^4 s⁻¹. On SiO₂ the precursor is taken up by reacting (O–H* + HfCl₄ → O–HfCl₃* + HCl), at about 10^4 s⁻¹. Its calculated uptake is within tenfold on the two by all 3 methods. It's over 1 s⁻¹ on both by all 3 methods."}}, "run_times": {"about": "Measured hours of all the calculations that this pair draws on, most of which other records share. A card is a GPU.", "programs": ["dft", "dft", "PET-MAD-S 1.6.0", "simple-dftd3 1.7"], "r²SCAN+rVV10": {"core_hours": 2125.96}, "rev-vdW-DF2": {"core_hours": 64.77}, "optB88-vdW": {"core_hours": 90.86}, "HSE06-D3(BJ)": {"core_hours": 7.78, "card_hours": 0.2}, "ωB97M-V": {"core_hours": 23.59, "card_hours": 0.39}, "searches, and other runs": {"core_hours": 329.13, "card_hours": 0.14}}}